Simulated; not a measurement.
{"formula": "Sr3Ni2As4", "space_group": "C2/m", "property": "plasma frequency and Fermi velocity", "method": {"name": "r²SCAN", "program": "The DFT code and BoltzTraP2 26.3.1", "known_error": "In our tests on 28 metals, its plasma frequencies missed the measured ones by 13% in the median and were mostly too high, most of all in the magnets Fe and FeSn, at 1.7 and 2.6 times the measured."}, "notes": ["BoltzTraP2 interpolated the bands from 2240 irreducible k-points. The sums over the Fermi surface are at 300 K, without spin–orbit coupling. The plasma frequency is Drude's, unscreened. All electrons are taken to have one mean free path λ, which isn't calculated. Correlations that make electrons heavier are left out."], "structure": {"cell": {"a": 11.473, "b": 4.236, "c": 8.394, "beta": 95.92}, "sites": [["Sr", "2a", 0, 0, 0], ["Sr", "4i", 0.3418, 0, 0.3372], ["Ni", "4i", 0.3913, 0, 0.716], ["As", "4i", 0.0668, 0, 0.3753], ["As", "4i", 0.2847, 0, 0.927]], "relaxed_in": "r²SCAN", "starting_structure": "a calculated one from the Alexandria database"}, "values": {"plasma_frequency_eV": 1.94, "rms_fermi_velocity_1e5_m_per_s": 2.72, "resistivity_times_mean_free_path_1e-16_ohm_m2": 40.7, "lowest_plasma_frequency_eV": 1.22, "highest_plasma_frequency_eV": 2.46, "resistivity_times_mean_free_path_along_best_axis_1e-16_ohm_m2": 29.2, "resistivity_times_mean_free_path_along_worst_axis_1e-16_ohm_m2": 75.1}, "ground_state": {"method": "r²SCAN", "program": "dft", "energy_above_hull_meV_per_atom": 64, "magnetic_order": "none"}, "notes_on_the_results": {"notes": ["The plasma frequency is 2.46 eV along b, 1.93 along [10−1] and 1.22 at 17° from [101], with a root mean square of 1.94. On their own k-mesh, these sums have 0.44 states per eV and atom at the Fermi level.", "The resistivity times λ is 29.2 × 10⁻¹⁶ Ω m² along b, 38.4 at 8° from [10−1] and 75.1 at 26° from [101], with a harmonic mean of 40.7."]}, "run_times": {"this_property": ["r²SCAN single point with band energies, 8 runs (9 atoms, 240 k-points): from 13 s (bands at 112 k-points) to 30 s (bands at 760 k-points) on 16 vCPUs (AMD EPYC), summing to 3.0 min.", "BoltzTraP2, band interpolation and Boltzmann transport, 4 runs (9 atoms, 3 bands): from 3 s (112 irreducible k-points) to 26 s (2,240 irreducible k-points) on 4 vCPUs (AMD EPYC), summing to 35 s.", "Together these used 51 vCPU-minutes."]}}